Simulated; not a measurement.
{"formula": "Co3O2(BO3)", "space_group": "Pbam", "property": "band gap and magnetic moments under pressure", "method": {"name": "r²SCAN+U (U = 2.3 eV on Co), from cells of slightly less and more volume with the shape and atoms relaxed, at 0 K", "program": "dft", "known_error": "In our tests of r²SCAN on nine mostly stiff crystals without moments, the gap's dE/d ln V was on average 1.0 eV from the measured one and its dE/dP 7 meV per GPa, though a soft crystal's error per GPa can be many times that, and those tests say nothing of a magnet's slopes."}, "notes": ["The remaining notes are on the crystal's structure and ground state.", "In our tests on oxides, the gap in r²SCAN with a U missed measured ones by 0.5 eV on average, and was about as often too wide as too narrow.", "r²SCAN+U can choose the wrong magnetic order, or give one to a crystal that really has none."], "caution": "Some of these results are doubtful; see the notes after them.", "structure": {"cell": {"a": 9.318, "b": 12.009, "c": 2.962}, "sites": [["Co", "2a", 0, 0, 0], ["Co", "2d", 0, 0.5, 0.5], ["Co", "4g", 0.2428, 0.3878, 0], ["Co", "4h", 0.0029, 0.7762, 0.5], ["B", "4g", 0.235, 0.6394, 0], ["O", "4g", 0.1189, 0.1415, 0], ["O", "4g", 0.1586, 0.5403, 0], ["O", "4g", 0.1608, 0.7388, 0], ["O", "4h", 0.1165, 0.3585, 0.5], ["O", "4h", 0.1249, 0.9194, 0.5]], "relaxed_in": "r²SCAN+U (U = 2.3 eV on Co)", "starting_structure": "a measured one from the Crystallography Open Database"}, "values": {"gap_slope_with_pressure_meV_per_GPa": -0.6, "gap_slope_with_log_volume_eV": 0.11, "least_direct_gap_slope_with_log_volume_eV": 0.11, "log_moment_slope_with_log_volume": 0.5, "hydrostatic_bulk_modulus_GPa": 187}, "ground_state": {"method": "r²SCAN+U", "program": "dft", "energy_above_hull_meV_per_atom": 27, "band_gap_eV": 1.73, "magnetic_order": "ferrimagnetic"}, "notes_on_the_results": {"notes": ["With 2% less and more volume (steps of 0.02 in ln V), and the shape and atoms relaxed, in the same magnetic order, the pressure changes by +3.89 and −3.57 GPa, which is a bulk modulus of 187 GPa. Each 1% of volume changes a by 0.22%, b by 0.33% and c by 0.45%.", "The r²SCAN+U gap changes by −4 meV when squeezed and by +1 meV when stretched, so dE/d ln V is 0.11 eV and dE/dP is −0.6 meV per GPa. The two sides differ, so that slope is rough.", "The gap stays direct, so the least direct gap has nearly the same slope.", "The integral of the spin density's size, which is 0.74 μB per atom, changes by −1.04% when squeezed and by +0.95% when stretched, so d ln m/d ln V is 0.50. The net moment doesn't change.", "A slope of under 1 eV in the volume is within the method's error, so even its sign is unsure."]}, "run_times": {"this_property": ["r²SCAN+U relaxation in a fixed cell, 6 runs (36 atoms, 120 k-points, spin-polarised): from 56 s (2 steps) to 2.5 min (5 steps) on 16 vCPUs (AMD EPYC), summing to 10 min.", "r²SCAN+U single point with band energies, 3 runs (36 atoms, 120 k-points, spin-polarised): from 45 s (bands at 36 k-points) to 49 s (bands at 34 k-points) on 16 vCPUs (AMD EPYC), summing to 2.4 min.", "Together these used 3.3 vCPU-hours."]}}